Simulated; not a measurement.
{"property": "migration barrier of a dopant or an impurity", "host": "HfO2", "host_structure": "polar orthorhombic", "guest": "Au", "defect": "interstitial Au", "charge": 3, "unpaired_electrons": 0, "choice_of_charge": "A rough first look in r²SCAN tried the charges +3, +1 and −1. This one was taken as the lowest of those over part of the gap. It needn't be the stable one at a given Fermi level.", "definition": "The highest point of the lowest path that was found on which the guest can travel without end in at least one direction, counted from the defect's lowest form (a form is a relaxed local minimum), at a fixed charge and spin. As for diffusion in equilibrium, the path needn't pass through that form, though a guest that starts there has to get out of it first. The guest may take a host atom's site while that atom stays beside it (within 3.3 Å for the lowest form, unless the path has a lower one, and about 4.7 Å on the way, or 0.3 Å more in the larger cell). It leaves out the energy to form the defect, and any trapping at others.", "method": "Plane-wave PAW DFT in our DFT code, on the host's r²SCAN lattice, with the supercell fixed and all atoms free. Forms were relaxed from many starts and joined by climbing-image elastic bands, in r²SCAN at 420 eV, in 96 sites with one mean-value k-point. The search then went on from its low forms and hops in 288 sites with the Γ point. In all it took 235 relaxations and 165 bands in r²SCAN. r²SCAN's barrier is from single points on the deciding structures, at 520 eV with one mean-value k-point. HSE06's adds to each of those the change from r²SCAN to HSE06 in the 96-site cell, where both relaxed the forms and the bands. HSE06 had no search of its own. The barrier has no spin polarisation. Single points at 420 eV, with the searches' k-points, then tested the lowest form and the highest saddle against r²SCAN's triplet and, if that lay under 2.5 eV above, against a start with opposite spins. Warnings about magnetism can come from those. A charged cell has a uniform background, and no correction, which would nearly cancel in a barrier. There is no zero-point, thermal, spin–orbit or added dispersion term.", "known_errors": "Against measured barriers of interstitials, r²SCAN missed 13 in covalent semiconductors, mostly silicon, by 0.11 eV on average (at worst 0.75 too low); 5 of H, Li and He in TiO₂, SnO₂ and In₂O₃ by 0.42 eV on average (at worst 1.15 too low); and 10 loosely measured ones, most in nitrides, by 0.43 eV on average (at worst 1.15 too low). HSE06 did about as well. None was of a halogen or in HfO₂, ZrO₂ or Al₂O₃, and a measured barrier can include trapping or be along a harder direction. The search can miss a lower form or path. A second one, with other random starts and twice the effort, moved 3 of 97 barriers by over 0.1 eV. VASP, on the same structures, came within 0.02 eV of 18 r²SCAN barriers of closed-shell defects in hosts with a gap, on average, and 0.11 at worst.", "migration_barrier_eV": {"r2SCAN": 1.91, "HSE06": 2.27}, "r2SCAN_barrier_is_for_travel": "along [0 0 1]", "directions": {"about": "These are r²SCAN's as relaxed, and those by extent count from form A. Directions and planes are in the conventional cell, and stand for their equivalents, which together may span more dimensions than one path does. All but the lowest had a lighter search, and so are upper bounds.", "r2SCAN_barriers_by_extent_of_travel_eV": {"along [0 0 1]": 1.91, "within the (0 1 0) plane": 2.01, "in all three dimensions": 2.98}}, "path": {"about": "Structures and energies here are r²SCAN's as relaxed, before the final single points, and energies count from form A. A letter stands for all of a form's copies by symmetry, and a hop may be taken either way. Up to five of the lowest forms are listed, with those on the path. Other atoms than those named may lie well off their sites.", "forms": {"A": {"r2SCAN_energy_eV": 0.0, "is": "Au between the sites. Nearest to the guest are 4 O at 1.95 to 2.01 Å and 1 O at 2.39 Å."}, "B": {"r2SCAN_energy_eV": 0.28, "is": "Au between the sites, with a displaced Hf atom 2.6 Å from it. Nearest to the guest are 4 O at 1.95 to 2.01 Å."}, "C": {"r2SCAN_energy_eV": 0.34, "is": "Au between the sites, with a displaced Hf atom 2.6 Å from it. Nearest to the guest are 4 O at 1.94 to 2.02 Å."}, "D": {"r2SCAN_energy_eV": 0.47, "is": "Au between the sites. Nearest to the guest are 4 O at 1.94 to 2.06 Å and 1 O at 2.34 Å."}, "E": {"r2SCAN_energy_eV": 0.6, "is": "Au between the sites. Nearest to the guest are 4 O at 1.94 to 2.04 Å."}, "F": {"r2SCAN_energy_eV": 0.85, "is": "Au between the sites. Nearest to the guest are 4 O at 1.96 to 2.02 Å."}, "G": {"r2SCAN_energy_eV": 1.19, "is": "Au between the sites. Nearest to the guest are 4 O at 1.94 to 2.05 Å."}}, "hops": [{"hop": 1, "between": ["A", "F"], "largest_moves": "Au by 1.3 Å", "r2SCAN_energies_along_it_eV": [0.0, 0.19, 0.98, 1.85, 1.09, 0.85]}, {"hop": 2, "between": ["G", "F"], "largest_moves": "Au by 1.5 Å", "r2SCAN_energies_along_it_eV": [1.19, 1.45, 1.91, 1.74, 1.77, 1.4, 1.03, 0.85], "is_the_highest": true}, {"hop": 3, "between": ["A", "G"], "largest_moves": "Au by 1.5 Å", "r2SCAN_energies_along_it_eV": [0.0, 0.27, 1.32, 1.88, 1.42, 1.19]}], "a_sequence_of_hops_that_repeats": [1, 2, 3], "at_the_highest_saddle": "Nearest to the guest are 3 O at 1.93 to 2.05 Å."}, "r2SCAN_as_relaxed_by_sites_in_the_supercell_eV": {"96": 1.83, "288": 1.91, "96, for the larger cell's form and saddle": 1.78}, "structures": {"about": "The cells are the host's r²SCAN ones. The atoms are those within 4.5 Å of the guest, in Å from it, as r²SCAN relaxed them. The saddle needn't lie beside the lowest form.", "space_group": "Pca2_1 (29)", "conventional_cell_ang": [[5.246, 0.0, 0.0], [0.0, 5.03, 0.0], [0.0, 0.0, 5.059]], "supercell_ang": [[10.493, 0.0, 10.118], [10.493, 0.0, -10.118], [0.0, 15.091, -10.118]], "lowest_form": ["Au 0.00 0.00 0.00", "O -1.17 -1.31 0.85", "O 1.30 1.01 -1.05", "O -0.40 -1.19 -1.53", "O -0.03 1.39 1.46", "O -1.48 1.61 -0.95", "Hf -2.63 -0.06 -0.23", "O 1.81 -1.61 1.10", "Hf 0.98 -0.19 2.55", "Hf 0.48 -2.75 -0.17", "Hf 0.40 2.80 -0.33", "O 2.08 -1.43 -1.52", "Hf 0.83 -0.19 -2.96", "O 2.55 0.81 1.57", "Hf 3.17 -0.20 -0.23", "O -2.82 0.87 1.58", "O -0.57 -1.20 3.46", "O -0.14 1.51 -3.50", "O -0.14 -3.55 1.58", "O -1.30 -3.53 -1.00", "O -3.26 -1.53 -1.53", "Hf -1.93 2.55 2.28", "Hf -1.93 -2.58 2.34", "O 1.78 3.51 0.99", "O -0.84 3.85 1.00", "O -3.66 -1.45 1.02", "Hf -1.91 2.51 -2.82", "Hf -1.88 -2.58 -2.79", "O -0.81 -1.16 -4.02", "O 3.89 1.51 -1.00", "O 1.97 3.52 -1.55", "O -0.69 3.98 -1.57", "O -4.15 0.88 -1.05", "O 2.52 0.83 -3.54", "O -1.28 1.47 3.99", "O 2.10 -1.53 3.63", "O 1.36 0.85 4.20"], "highest_saddle": ["Au 0.00 0.00 0.00", "O -0.63 1.65 0.79", "O 0.80 -1.77 -0.27", "O 1.87 0.61 0.56", "O -1.62 0.60 -1.71", "Hf -1.68 -0.30 1.84", "O 0.92 1.35 -1.93", "Hf 2.03 -0.44 -1.53", "O -2.05 -1.60 0.14", "O -0.01 -1.39 2.50", "O 0.22 -1.34 -2.55", "Hf -0.91 2.50 -1.26", "Hf -0.86 -2.78 -1.23", "Hf 1.38 2.50 1.38", "O -3.08 0.66 0.70", "O 0.76 1.32 3.10", "Hf 1.37 -2.87 1.45", "O 3.23 -1.45 -0.12", "Hf -3.50 -0.36 -1.16", "O 0.32 3.75 0.03", "O -0.36 -3.75 0.60", "O -2.43 -1.72 -2.42", "Hf -1.18 -0.39 -3.76", "O -1.92 0.69 3.52", "O 2.73 -1.69 2.50", "O -2.33 3.36 0.02", "O 3.60 0.67 -2.07", "Hf 1.72 -0.34 3.82", "O -2.73 -1.67 2.77", "O 2.90 -1.87 -2.62", "Hf 4.13 -0.41 1.37", "O 0.84 -3.77 -2.05", "O 2.94 3.28 0.08"]}, "warnings_in_any_run_including_those_set_aside": {"cutoff_below_recommended": "The cutoff of 420 eV is below the recommended 500 eV.", "changed_orbitals": "An atom's p, d or f electrons moved to other orbitals or atoms between two SCF runs.", "neb_electronic_states": "The barrier may be based on energies from two different electronic states.", "neb_end_point": "The first end point is at least 1.718 eV higher than another geometry on the same side of the energy maximum, so the barrier from this end point is underestimated.", "lost_moment": "An atom or the cell lost its initial magnetic moment."}, "run_times": ["a first look at one charge, with several r²SCAN relaxations side by side, in our DFT code (97 atoms): 670 s on 16 vCPUs (AMD EPYC).", "a stretch of the search, which is many r²SCAN relaxations and elastic bands, in our DFT code, 9 runs (97 to 289 atoms): 3,175 to 7,033 s each on 16 vCPUs (AMD EPYC).", "r²SCAN single point, in our DFT code, 2 runs (97 atoms): 34 to 46 s each on 16 vCPUs (AMD EPYC).", "r²SCAN single point, at the higher cutoff and on the finer mesh, in our DFT code, 6 runs (289 atoms): 228 to 284 s each on 16 vCPUs (AMD EPYC).", "relaxations in r²SCAN and then in HSE06, in our DFT code (97 atoms): 174 s on 16 vCPUs (AMD EPYC).", "elastic bands in r²SCAN and then in HSE06, with their ends' relaxations, in our DFT code, 5 runs (97 atoms): 696 to 949 s each on 16 vCPUs (AMD EPYC).", "HSE06 single point, in our DFT code (97 atoms): 114 s on 16 vCPUs (AMD EPYC).", "r²SCAN single points that test a closed shell against spin-polarised states, in our DFT code (289 atoms): 869 s on 16 vCPUs (AMD EPYC).", "r²SCAN and HSE06 single points that test a closed shell against spin-polarised states, in our DFT code, 2 runs (97 atoms): 792 to 807 s each on 16 vCPUs (AMD EPYC)."]}